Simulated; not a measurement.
{"formula": "CaMg2Pt2", "space_group": "P4/mbm", "property": "relaxed structure and formation energy", "method": {"name": "r²SCAN", "program": "our DFT code", "known_error": "On alloys and other crystals with few anions or none in our tests, it missed measured formation enthalpies by 0.05 eV per atom and volumes by 1.5% on average. Its competing phases and elements may have used any of our builds. Put on one zero, their energies agreed within 0.13 meV per atom in nine of ten, but about one magnetic run in fifty ended in another state."}, "notes": ["A learned potential took the relaxation's first steps, and DFT finished it. No distortion of lower symmetry was looked for, except any that an order of spins or orbitals brings, so the crystal may be unstable against one.", "The values with spin–orbit coupling rest on a further run, with no atom moved. All the others leave it out. In our tests on six compounds, our DFT code and VASP differed by 0.01 eV per atom on average in the coupling's effect on the formation energy.", "The hull is built from a list of measured and predicted phases of these elements, in the same method. Most of those were relaxed by a learned potential and then loosely by DFT, which in a few left the potential's cell as it was.", "In our tests the cohesive energies of 22 transition metals missed by 0.4 eV per atom on average, and a compound carries its elements' errors in proportion.", "The states at the Fermi level are averaged over about 0.1 eV.", "The formation energy is relative to fcc Ca, hcp Mg and fcc Pt.", "Our list of phases has no other structure of this formula, so none was compared."], "values": {"formation_energy_eV_per_atom": -0.812, "energy_above_hull_meV_per_atom": 76, "cohesive_energy_eV_per_atom": 4.19, "band_gap_eV": 0.0, "states_at_fermi_level_per_eV_per_atom": 0.35, "unenhanced_sommerfeld_coefficient_mJ_per_K2_per_mol_of_atoms": 0.82, "density_g_per_cm3": 8.76, "volume_Å3_per_atom": 18.15, "magnetic_order": "none", "formation_energy_with_spin_orbit_eV_per_atom": -0.785, "band_gap_with_spin_orbit_eV": 0.0, "states_at_fermi_level_with_spin_orbit_per_eV_per_atom": 0.35, "dimensions_of_bonding": 3, "is_polar": false, "nearest_neighbours_Å": {"Mg–Pt": 2.7, "Ca–Ca": 2.96}, "neighbours": {"Ca": "2 Ca at 2.96 Å, 4 Mg at 3.09 Å and 8 Pt at 3.26 Å", "Mg": "6 Pt (2 at 2.70 and 4 at 2.78 Å), 3 Mg (1 at 2.76 and 2 at 2.96 Å) and 2 Ca at 3.09 Å", "Pt": "6 Mg (2 at 2.70 and 4 at 2.78 Å), 2 Pt at 2.96 Å and 4 Ca at 3.26 Å"}, "lowest_mixture_of_other_formulas": [{"formula": "CaMgPt", "space_group": "Pnma", "share_of_atoms": 0.6, "formation_energy_eV_per_atom": -0.872, "structure_is_by_analogy": true}, {"formula": "MgPt", "space_group": "P4/mmm", "share_of_atoms": 0.4, "formation_energy_eV_per_atom": -0.912, "structure_is_by_analogy": true}], "energy_above_that_mixture_meV_per_atom": 76}, "structure": {"cell": {"a": 7.827, "c": 2.962}, "sites": [["Ca", "2a", 0, 0, 0], ["Mg", "4g", 0.1248, 0.6248, 0], ["Pt", "4h", 0.3284, 0.8284, 0.5]], "relaxed_in": "r²SCAN", "before_relaxation": {"source": "a calculated one from the Alexandria database", "space_group": "P4/mbm", "cell": {"a": 7.884, "c": 2.994}, "sites": [["Ca", "2a", 0, 0, 0], ["Mg", "4g", 0.1251, 0.6251, 0], ["Pt", "4h", 0.3286, 0.8286, 0.5]]}}, "notes_on_the_results": {"notes": ["No lower state came from starting with parallel spins."]}, "run_times": {"relaxation_and_ground_state": ["The learned potential PET-MAD, first guess at the structure, which DFT may not use (10 atoms): 11 s on 4 vCPUs (Intel Xeon).", "Our DFT code, r²SCAN single point, 5 runs (10 atoms): from 14 s (192 k-points, light settings) to 28 s (500 k-points) on 4 vCPUs (Intel Xeon), summing to 1.8 min.", "Our DFT code, r²SCAN relaxation (10 atoms, 224 k-points, 5 steps): 9 s on 16 vCPUs (Intel Xeon).", "Our DFT code, r²SCAN single point with band energies (10 atoms, 252 k-points, bands at 140 k-points): 14 s on 16 vCPUs (Intel Xeon).", "Our DFT code, r²SCAN single point with density of states (10 atoms, 108 k-points, 864-point k-mesh for the density of states): 31 s on 4 vCPUs (Intel Xeon).", "Our DFT code, r²SCAN+SOC single point with density of states (10 atoms, 108 k-points, 864-point k-mesh for the density of states): 32 s on 16 vCPUs (Intel Xeon).", "Together these used 25 vCPU-minutes."]}}